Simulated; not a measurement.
{"formula": "Pd2HfAl", "space_group": "Fm-3m", "property": "phonon-limited electrical resistivity", "method": {"name": "An attempt at harmonic phonons and their coupling to the electrons by linear response in PBEsol, with spin–orbit coupling", "program": "dft", "known_error": "In our tests on 16 heavy metals it gave 0.6 to 1.3 times the measured resistivities, and typically 0.85 times."}, "notes": ["The second relaxation has no spin–orbit coupling.", "It's in PBEsol since the DFT code's linear response in r²SCAN doesn't take spin–orbit coupling."], "values": {"resistivity_300K_microohm_cm": null}, "structure": {"cell": {"a": 6.386}, "sites": [["Pd", "8c", 0.25, 0.25, 0.25], ["Hf", "4a", 0, 0, 0], ["Al", "4b", 0.5, 0.5, 0.5]], "relaxed_in": "r²SCAN", "starting_structure": "a calculated one from the Materials Project"}, "ground_state": {"method": "r²SCAN", "program": "dft", "energy_above_hull_meV_per_atom": 0, "magnetic_order": "none"}, "notes_on_the_results": {"notes": ["No value is given. In PBEsol it has an imaginary harmonic phonon, of 2.7i meV at q = (0.67, 0.67, 0) in the reciprocal axes of the cell that is given. The crystal may distort, or be held by its atoms' own motion, or the functional may be wrong. A mode this small can also come from too few k-points. In that phonon, Pd has 72% of the atoms' mean square displacement and Hf 21%. Of the mean square motion between Pd and its nearest neighbours (Hf and Al), 5% is along the bonds and the rest across them. The run stops at the first phonon past about 2.5i meV, so any that it hadn't reached may be more strongly imaginary. For the linear response, the crystal was first relaxed again in PBEsol, where its volume is 1.5% smaller."]}, "run_times": {"this_property": ["PBEsol single point (4 atoms, 5×5×5 k-mesh): 4 s on 4 vCPUs (AMD EPYC).", "PBEsol relaxation, 2 runs (4 atoms, 4 steps): 9 s (8×8×8 k-mesh) and 15 s (15×15×15 k-mesh) on 4 vCPUs (AMD EPYC).", "PBEsol+SOC DFPT electron–phonon coupling with its ground state, Boltzmann resistivity and Eliashberg equations, stopped early after an imaginary phonon (4 atoms, 9×9×9 k-mesh, 3×3×3 q-mesh): 5.8 min on 60 vCPUs (Intel Xeon).", "Together these used 5.8 vCPU-hours."]}}